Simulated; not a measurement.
{"formula": "SrMnSi4O10", "space_group": "P4/ncc", "property": "effective masses", "method": {"name": "r²SCAN+U without spin–orbit coupling or phonons, as the bare bands' conductivity masses, averaged over each edge's carriers at 300 K", "program": "The DFT code and BoltzTraP2 26.3.1"}, "notes": ["A carrier's mass is the harmonic mean over directions.", "The distance to the next band is the least at one k-point, among the states within 0.1 eV of the edge.", "The moments are held in their order, which a real crystal may have lost at 300 K. Another order, even of nearly the same energy, can halve or double a heavy mass.", "Values are capped at 50 mₑ. A heavier mass is only rough, and the interpolation's noise can make it far too light.", "These masses can depend strongly on the U, and with the same U two codes differed by a quarter in one of our tests. Real carriers in such a crystal may hop as small polarons, which are left out.", "The remaining notes are on the crystal's structure and ground state.", "In our tests on oxides of divalent Mn or Ni, the gap in r²SCAN with a U was mostly too narrow, by up to 1.8 eV.", "r²SCAN+U can choose the wrong magnetic order, or give one to a crystal that really has none."], "caution": "Some of these results are doubtful; see the notes after them.", "values": {"electron_mass_mₑ": 0.69, "electron_masses_by_direction_mₑ": {"in the ab plane": 0.73, "along c": 0.63}, "electron_density_of_states_mass_mₑ": 0.68, "effective_density_of_conduction_states_at_300_K_per_cm3": 1.4e+19, "conduction_bottom_at": "Γ", "distance_to_the_next_conduction_band_of_its_spin_eV": 0.34, "hole_mass_mₑ": 43, "hole_masses_by_direction_mₑ": {"in the ab plane": 29, "along c": "over 50"}, "hole_density_of_states_mass_mₑ": 16, "effective_density_of_valence_states_at_300_K_per_cm3": 1.6e+21, "valence_top_at": "Γ", "distance_to_the_next_valence_band_of_its_spin_eV": 0.0}, "structure": {"origin_choice": 2, "cell": {"a": 7.552, "c": 15.528}, "sites": [["Sr", "4b", 0.75, 0.25, 0], ["Mn", "4c", 0.25, 0.25, 0.0817], ["Si", "16g", 0.0092, 0.0764, 0.3496], ["O", "8f", 0.5382, 0.4618, 0.25], ["O", "16g", 0.0053, 0.2098, 0.868], ["O", "16g", -0.0052, 0.6297, 0.415]], "relaxed_in": "r²SCAN+U (U = 1.7 eV on Mn)", "starting_structure": "a guess, made by putting other elements into a known structure and scaling its cell"}, "ground_state": {"method": "r²SCAN+U", "program": "dft", "energy_above_hull_meV_per_atom": 27, "magnetic_order": "antiferromagnetic", "kind_of_order_is_decided_in_this_method": false}, "notes_on_the_results": {"notes": ["Holes, whose edge lies at Γ: 28.9 mₑ in the ab plane and 3000 along c, with a harmonic mean of 43.2. Their density-of-states mass, with all bands and valleys, is 15.7 mₑ. Two bands of one spin meet at the edge, to within 5 meV.", "The remaining notes are on the crystal's structure and ground state.", "The magnetic order is undecided, since the lowest states are too close to rank with confidence.", "The gap depends on the order: in r²SCAN+U and on the same k-points, another state, with a net moment of 5.0 μB per formula unit, has a gap that is 0.13 eV narrower."], "on_the_method": {"known_error": "We have no test on magnets or on bands as narrow as its holes', whose masses depend strongly on the functional and the U, and whose real carriers often hop as small polarons."}}, "run_times": {"this_property": ["r²SCAN+U single point with band energies, 6 runs (64 atoms, 75 k-points, spin-polarised): from 47 s (bands at 15 k-points) to 10 min (bands at 320 k-points) on 16 vCPUs, summing to 29 min.", "BoltzTraP2, band interpolation and Boltzmann transport (64 atoms, 8 bands, 142 irreducible k-points): 3 s on 4 vCPUs (Intel Xeon).", "Together these used 7.7 vCPU-hours."]}}